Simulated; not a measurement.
{"formula": "ScMg2Ga6", "space_group": "P6/mmm", "property": "plasma frequency and Fermi velocity", "method": {"name": "r²SCAN", "program": "The DFT code and BoltzTraP2 26.3.1", "known_error": "In our tests on 28 metals, its plasma frequencies missed the measured ones by 13% in the median and were mostly too high, most of all in the magnets Fe and FeSn, at 1.7 and 2.6 times the measured."}, "notes": ["BoltzTraP2 interpolated the bands from 693 irreducible k-points. The sums over the Fermi surface are at 300 K, without spin–orbit coupling. The plasma frequency is Drude's, unscreened. All electrons are taken to have one mean free path λ, which isn't calculated. Correlations that make electrons heavier are left out."], "structure": {"cell": {"a": 7.659, "c": 3.147}, "sites": [["Sc", "1a", 0, 0, 0], ["Mg", "2c", "1/3", "2/3", 0], ["Ga", "6k", 0.3338, 0, 0.5]], "relaxed_in": "r²SCAN", "starting_structure": "a calculated one from the Alexandria database"}, "values": {"plasma_frequency_eV": 6.66, "rms_fermi_velocity_1e5_m_per_s": 9.66, "resistivity_times_mean_free_path_1e-16_ohm_m2": 11.5, "lowest_plasma_frequency_eV": 6.54, "highest_plasma_frequency_eV": 6.89, "resistivity_times_mean_free_path_along_best_axis_1e-16_ohm_m2": 10.7, "resistivity_times_mean_free_path_along_worst_axis_1e-16_ohm_m2": 11.9}, "ground_state": {"method": "r²SCAN", "program": "dft", "energy_above_hull_meV_per_atom": 63, "magnetic_order": "none"}, "notes_on_the_results": {"notes": ["The plasma frequency is 6.54 eV in the ab plane and 6.89 along c, with a root mean square of 6.66. On their own k-mesh, these sums have 0.32 states per eV and atom at the Fermi level.", "The resistivity times λ is 11.9 × 10⁻¹⁶ Ω m² in the ab plane and 10.7 along c, with a harmonic mean of 11.5."]}, "run_times": {"this_property": ["r²SCAN single point with band energies, 2 runs (9 atoms, 325 k-points): 16 s (bands at 132 k-points) and 19 s (bands at 56 k-points) on 4 vCPUs (AMD EPYC).", "r²SCAN single point with band energies, 5 runs (9 atoms, 325 k-points): from 9 s (bands at 285 k-points) to 16 s (bands at 693 k-points) on 16 vCPUs (AMD EPYC), summing to 56 s.", "BoltzTraP2, band interpolation and Boltzmann transport, 4 runs (9 atoms, 6 bands): from 13 s (132 irreducible k-points) to 18 s (693 irreducible k-points) on 4 vCPUs (AMD EPYC), summing to 59 s.", "Together these used 21 vCPU-minutes."]}}